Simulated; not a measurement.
{"subject": "A step of wet etching: the Si–O bond of Si(OSiH₃)₂(OH)–OSiH₃, attacked in water by H₂SO₄, with 3 further water molecules", "context": "The cluster is a free molecule that stands for one site of SiO₂, with no lattice to hold it. The etchant is met in hot sulfuric acid. Clusters and etchants are crossed systematically, so this needn't be a workable etch, and one step's rate isn't a film's etch rate.", "cluster_smiles": "O[Si:1](O[SiH3])(O[SiH3])[O:2][SiH3]", "etchant_smiles": "[OH:3]S(O)(=O)=O", "numbered_atoms": "1 is the centre, 2 leaves it, and 3 or an atom like it attacks. Protons on N, O, S and halogens are free to move, so the names are of the starting forms.", "total_charge": 0, "method": {"search": "A learned potential (OrbMol-v2), with a correction for the solvent that we fitted to DFT, searched at random for the complexes, intermediates and saddles, with protons passing directly or by way of the other molecules. It kept only paths on which the named etchant breaks the named bond, though a water may bind the centre too, and which leave the cluster's other bonds whole. So an attack by another of the molecules, on another bond or on a capping group may be faster. Most of that search ran on a quicker network that we taught to copy the potential, which then refined the lowest. All structures are closed shells, so no path by way of radicals, or of the solid's own electrons and holes, was searched.", "structures_and_vibrations": "B3LYP-D4 in PySCF, in a C-PCM continuum of water with SMD's radii (but at least 2 Å for metals), then converged the lowest candidates, followed each saddle downhill to both its ends by relaxations in short steps, and gave the vibrations, by differences of its forces. Its basis is def2-SVP on H to F, and def2-TZVP on heavier atoms without the main groups' f functions, with diffuse functions on N, chalcogens and halogens. Every structure, vibration and energy here is from DFT or beyond. ", "energies": "Final energies are single points by PySCF, in the def2-TZVPD basis with density fitting, in SMD's continuum of water at 25 °C, with SMD18's radii for Br and I and at least 2 Å for each metal. Elements past Kr have def2's scalar-relativistic core potentials, and there is no other relativity, no spin–orbit coupling and no counterpoise correction. The second continuum is C-PCM, with 1.2 times the van der Waals radii (1.32 Å for H, and at least 2.4 Å for metals) and no surface tensions. The values in a vacuum are on the same structures. There most ions with two or more negative charges don't bind their last electrons, which only the basis holds in. CCSD(T) is a composite estimate of its basis limit in a vacuum, with ωB97M-V's solvation energy added: Hartree–Fock in quadruple zeta, MP2's correlation extrapolated from triple and quadruple zeta (both by PySCF), and Psi4's DLPNO-CCSD(T) less its local MP2 in triple zeta, with its normal cut-offs, but for a tight one on pairs and looser ones on triples. The bases are jun-cc-pV(n+d)Z for H, B to F and Al to Cl, cc-pwCVnZ for the d block, and aug-cc-pwCVnZ less its highest diffuse shell for the heavier p block, with core potentials from Cu on. The d block's outer cores and the heavier p block's d shells are correlated, and other cores are frozen. On 14 small reactions of ours, the local approximation was 0.014 eV (0.6% of their mean size) from canonical CCSD(T) on average, and at most 0.04 eV (3%), and bound every complex a little too weakly.", "charges_and_bond_orders": "Charges, Wiberg's bond orders (both in intrinsic atomic orbitals) and frontier levels are ωB97M-V's in SMD. Atoms are numbered by their lines in that point's own structure, and angles are in degrees.", "free_energies": "A free energy adds to each method's energy the zero-point and thermal terms of a rigid rotor and harmonic oscillator, with Grimme's free-rotor entropy for soft modes, at 1 mol/L. Each state is the lowest arrangement that was found for it, with no symmetry number or entropy of conformers, so values are for one bond. Changes of conformer and of hydrogen bonds, the moves of protons away from an intermediate's centre or within the reactants' and products' complexes, and a metal's uptake of water are all taken to be fast.", "barriers_and_rates": "The barrier is the largest rise in free energy along the path, from the separate reactants, their complex, or any intermediate that is reached before that rise's top. B3LYP-D4, with estimated thermal terms, judges which minima off the path are so reached. But where such a minimum seemed deep enough to raise the barrier, and its way in lay within about 30 kJ/mol of that top, ωB97M-V at 25 °C settles it for all methods. Every method's barrier is along the path that is lowest by ωB97M-V, which needn't be its own lowest. Rates are Eyring's, with no tunnelling or recrossing. The continuum is that of pure water at 25 °C at every temperature, which is a rough stand-in for a hot or concentrated bath, and its own entropy is counted in the energy. Bringing molecules together costs a gas's entropy here, so a barrier from the separate reactants probably grows too fast with temperature, by roughly 15 kJ/mol in 100 K, and these rates give no reliable activation energy."}, "known_errors": "These calculations missed their check against measurements, in every method. On 31 measured rates of molecules in water, ωB97M-V's barriers are 13 kJ/mol (17%) off on average, which is over a hundredfold in rate. It orders 49 of 53 clearly different pairs of molecules' rates rightly, but its differences are about as far off as the measured ones are large. Against 19 etch rates of Si, Ge and their compounds, each taken as one site's barrier, it's 27 kJ/mol (30%) off, and orders only 16 of 21 clear pairs rightly, so it doesn't predict selectivities. Its 22 activation energies are 30 kJ/mol (51%) too low on average. No molecule tested an oxidation, fluoride's attack on Si, or any bond of Si or Ge but Si–O, and nothing tested HfO₂, ZrO₂, a low-k film or any III–V compound but AlN. For Si–O bonds, ωB97M-V's barriers are 13 kJ/mol (19%) too high on average for four methylsiloxanes with H₃O⁺ and OH⁻, but 30 (30%) too low against six etch rates of silica. In our own tests, three new searches in place of the one, with an earlier and less thorough way of following them up, moved 102 barriers by 4 kJ/mol (6%) on average, 13 of them by over 10, and by at most 26. Converging and vibrating the structures again in a triple-zeta basis on every atom moved 21 smaller cases' barriers by 1.2 kJ/mol (1.4%) on average, and by at most 4. The forces leave out the grid's response. Adding it, on a finer grid, moved 34 structures' free energies by 0.3 kJ/mol on average (0.4% of a typical barrier), and by at most 3.", "separate_reactants": {"about": "The zero of every level is the cluster alone at 1 mol/L, and the etchant together with its waters at 1 mol/L, each in the continuum. That leaves out the coming together of HSO₄⁻ and H₃O⁺ from a dilute bath, whose free energy is +21 kJ/mol by ωB97M-V at 1 mol/L, from three waters round each.", "cluster": {"centre": "Si2", "centre's_charge": 1.96, "centre's_neighbours": [{"atoms": "Si2–O7", "group": "O(Si), which leaves", "length_ang": 1.622, "bond_order": 0.72, "charge": -1.02, "hydrogen_bonds_accepted": 0}, {"atoms": "Si2–O1", "group": "OH", "length_ang": 1.63, "bond_order": 0.76, "charge": -0.91, "hydrogen_bonds_accepted": 0, "angle_from_the_leaving_atom": 111}, {"atoms": "Si2–O3", "group": "O(Si)", "length_ang": 1.622, "bond_order": 0.72, "charge": -1.02, "hydrogen_bonds_accepted": 0, "angle_from_the_leaving_atom": 109}, {"atoms": "Si2–O5", "group": "O(Si)", "length_ang": 1.616, "bond_order": 0.73, "charge": -1.02, "hydrogen_bonds_accepted": 0, "angle_from_the_leaving_atom": 110}], "highest_filled_eV": -11.045, "lowest_empty_eV": 0.694}, "etchant_with_its_waters": {"molecules": "HSO₄⁻ + H₃O⁺ + 2 H₂O", "highest_filled_eV": -10.471, "imaginary_modes_counted_as_real_per_cm": ["7i"]}}, "mechanism": "associative: the centre takes a new group, and the bond breaks afterwards", "lowest_path_found": [{"point": "the reactants' complex", "molecules": "Si₄H₁₀O₄ + HSO₄⁻ + H₃O⁺ + 2 H₂O", "free_energy_at_25_C_kJ_per_mol": {"ωB97M-V": 25.3, "PBE0-D3(BJ)": 22.1, "r²SCAN-D4": 22.3, "LC-ωPBE-D3(BJ)": 26.3, "ωB97M-V in C-PCM": 21.3}, "energy_without_thermal_terms_by_ωB97M-V_kJ_per_mol": -45.4, "centre": "Si2", "centre's_charge": 1.94, "centre's_neighbours": [{"atoms": "Si2–O7", "group": "O(Si), which leaves", "length_ang": 1.618, "bond_order": 0.74, "charge": -1.01, "hydrogen_bonds_accepted": 0}, {"atoms": "Si2–O1", "group": "OH", "length_ang": 1.629, "bond_order": 0.76, "charge": -0.9, "hydrogen_bonds_accepted": 1, "angle_from_the_leaving_atom": 110}, {"atoms": "Si2–O3", "group": "O(Si)", "length_ang": 1.637, "bond_order": 0.7, "charge": -1.01, "hydrogen_bonds_accepted": 1, "angle_from_the_leaving_atom": 109}, {"atoms": "Si2–O5", "group": "O(Si)", "length_ang": 1.609, "bond_order": 0.75, "charge": -1.01, "hydrogen_bonds_accepted": 0, "angle_from_the_leaving_atom": 110}]}, {"point": "saddle 1", "what": "Between the two ends of its descents, Si2–O12 forms and H31 moves from O15 to O7.", "unstable_mode_per_cm": "512i", "that_mode_mostly_changes": ["O15–H31", "O7–H31"], "free_energy_at_25_C_kJ_per_mol": {"ωB97M-V": 68.5, "PBE0-D3(BJ)": 69.0, "r²SCAN-D4": 64.7, "LC-ωPBE-D3(BJ)": 66.7, "ωB97M-V in C-PCM": 58.4}, "energy_without_thermal_terms_by_ωB97M-V_kJ_per_mol": -1.8, "centre": "Si2", "centre's_charge": 1.87, "centre's_neighbours": [{"atoms": "Si2–O7", "group": "OH(Si), which leaves", "length_ang": 1.794, "bond_order": 0.48, "charge": -0.89, "hydrogen_bonds_accepted": 0}, {"atoms": "Si2–O1", "group": "OH", "length_ang": 1.653, "bond_order": 0.74, "charge": -0.88, "hydrogen_bonds_accepted": 1, "angle_from_the_leaving_atom": 91}, {"atoms": "Si2–O3", "group": "O(Si)", "length_ang": 1.629, "bond_order": 0.71, "charge": -1.01, "hydrogen_bonds_accepted": 0, "angle_from_the_leaving_atom": 93}, {"atoms": "Si2–O5", "group": "O(Si)", "length_ang": 1.635, "bond_order": 0.7, "charge": -1.0, "hydrogen_bonds_accepted": 0, "angle_from_the_leaving_atom": 91}, {"atoms": "Si2–O12", "group": "O(S)", "length_ang": 1.974, "bond_order": 0.37, "charge": -0.93, "hydrogen_bonds_accepted": 0, "angle_from_the_leaving_atom": 176}], "other_changing_bonds": [{"atoms": "O7–H31", "length_ang": 1.188, "bond_order": 0.43}, {"atoms": "O15–H31", "length_ang": 1.23, "bond_order": 0.4}]}, {"point": "intermediate 1", "what": "an adduct", "molecules": "Si₄H₁₁SO₈⁻ + H₃O⁺ + 2 H₂O", "free_energy_at_25_C_kJ_per_mol": {"ωB97M-V": 68.5, "PBE0-D3(BJ)": 71.6, "r²SCAN-D4": 70.1, "LC-ωPBE-D3(BJ)": 67.7, "ωB97M-V in C-PCM": 68.3}, "energy_without_thermal_terms_by_ωB97M-V_kJ_per_mol": -13.0, "centre": "Si2", "centre's_charge": 1.87, "centre's_neighbours": [{"atoms": "Si2–O7", "group": "OH(Si), which leaves", "length_ang": 1.944, "bond_order": 0.35, "charge": -0.82, "hydrogen_bonds_accepted": 0}, {"atoms": "Si2–O1", "group": "OH", "length_ang": 1.667, "bond_order": 0.7, "charge": -0.86, "hydrogen_bonds_accepted": 1, "angle_from_the_leaving_atom": 86}, {"atoms": "Si2–O3", "group": "O(Si)", "length_ang": 1.63, "bond_order": 0.72, "charge": -1.01, "hydrogen_bonds_accepted": 0, "angle_from_the_leaving_atom": 87}, {"atoms": "Si2–O5", "group": "O(Si)", "length_ang": 1.639, "bond_order": 0.69, "charge": -1.0, "hydrogen_bonds_accepted": 0, "angle_from_the_leaving_atom": 84}, {"atoms": "Si2–O12", "group": "O(S)", "length_ang": 1.782, "bond_order": 0.53, "charge": -0.94, "hydrogen_bonds_accepted": 0, "angle_from_the_leaving_atom": 176}]}, {"point": "saddle 2", "what": "Between the two ends of its descents, Si2–O7 breaks.", "unstable_mode_per_cm": "100i", "that_mode_mostly_changes": ["Si2–O7"], "free_energy_at_25_C_kJ_per_mol": {"ωB97M-V": 66.9, "PBE0-D3(BJ)": 71.1, "r²SCAN-D4": 68.8, "LC-ωPBE-D3(BJ)": 69.1, "ωB97M-V in C-PCM": 65.6}, "energy_without_thermal_terms_by_ωB97M-V_kJ_per_mol": -8.1, "note": "By ωB97M-V, with the thermal terms, it lies under a neighbouring minimum, and so is no barrier from that side.", "centre": "Si2", "centre's_charge": 1.9, "centre's_neighbours": [{"atoms": "Si2–O7", "group": "OH(Si), which leaves", "length_ang": 2.326, "bond_order": 0.18, "charge": -0.86, "hydrogen_bonds_accepted": 0}, {"atoms": "Si2–O1", "group": "OH", "length_ang": 1.651, "bond_order": 0.72, "charge": -0.86, "hydrogen_bonds_accepted": 1, "angle_from_the_leaving_atom": 79}, {"atoms": "Si2–O3", "group": "O(Si)", "length_ang": 1.612, "bond_order": 0.74, "charge": -1.0, "hydrogen_bonds_accepted": 0, "angle_from_the_leaving_atom": 81}, {"atoms": "Si2–O5", "group": "O(Si)", "length_ang": 1.618, "bond_order": 0.73, "charge": -1.0, "hydrogen_bonds_accepted": 0, "angle_from_the_leaving_atom": 80}, {"atoms": "Si2–O12", "group": "O(S)", "length_ang": 1.72, "bond_order": 0.59, "charge": -0.94, "hydrogen_bonds_accepted": 0, "angle_from_the_leaving_atom": 176}]}, {"point": "the products' complex", "molecules": "Si₃H₇SO₇⁻ + SiH₄O + H₃O⁺ + 2 H₂O", "free_energy_at_25_C_kJ_per_mol": {"ωB97M-V": 43.0, "PBE0-D3(BJ)": 39.0, "r²SCAN-D4": 39.0, "LC-ωPBE-D3(BJ)": 43.2, "ωB97M-V in C-PCM": 42.1}, "energy_without_thermal_terms_by_ωB97M-V_kJ_per_mol": -33.7, "centre": "Si2", "centre's_charge": 1.95, "centre's_neighbours": [{"atoms": "Si2–O7", "group": "OH(Si), which leaves", "length_ang": 4.209, "bond_order": 0, "charge": -0.88, "hydrogen_bonds_accepted": 1}, {"atoms": "Si2–O1", "group": "OH", "length_ang": 1.626, "bond_order": 0.76, "charge": -0.89, "hydrogen_bonds_accepted": 1}, {"atoms": "Si2–O3", "group": "O(Si)", "length_ang": 1.604, "bond_order": 0.76, "charge": -1.01, "hydrogen_bonds_accepted": 0}, {"atoms": "Si2–O5", "group": "O(Si)", "length_ang": 1.605, "bond_order": 0.76, "charge": -1.01, "hydrogen_bonds_accepted": 0}, {"atoms": "Si2–O13", "group": "O(S)", "length_ang": 1.67, "bond_order": 0.65, "charge": -0.95, "hydrogen_bonds_accepted": 0}]}], "barrier": {"at_25_C_kJ_per_mol": {"ωB97M-V": 68.5, "PBE0-D3(BJ)": 71.6, "r²SCAN-D4": 70.1, "LC-ωPBE-D3(BJ)": 69.1, "ωB97M-V in C-PCM": 68.3}, "range_over_the_methods_kJ_per_mol": 3.3, "that_range_as_percent_of_ωB97M-V's_barrier": 5, "by_ωB97M-V_it_runs": "from the separate reactants to saddle 1", "its_parts_by_ωB97M-V_kJ_per_mol": {"energy_in_a_vacuum": -91.1, "the_continuum": 89.3, "zero_point_energy": 4.5, "thermal_enthalpy": -4.0, "minus_T_times_entropy": 69.8}, "the_same_rise_by_the_structures'_B3LYP-D4_kJ_per_mol": 67.0}, "rates": [{"celsius": 25, "barrier_by_ωB97M-V_kJ_per_mol": 68.5, "log10_of_the_rate_per_second_with_1_mol_per_L_of_etchant_with_its_parts_together": {"ωB97M-V": 0.8, "PBE0-D3(BJ)": 0.3, "r²SCAN-D4": 0.5, "LC-ωPBE-D3(BJ)": 0.7, "ωB97M-V in C-PCM": 0.8}}, {"celsius": 80, "barrier_by_ωB97M-V_kJ_per_mol": 80.8, "log10_of_the_rate_per_second_with_1_mol_per_L_of_etchant_with_its_parts_together": {"ωB97M-V": 0.9, "PBE0-D3(BJ)": 0.5, "r²SCAN-D4": 0.7, "LC-ωPBE-D3(BJ)": 0.9, "ωB97M-V in C-PCM": 1.0}}, {"celsius": 160, "barrier_by_ωB97M-V_kJ_per_mol": 98.5, "log10_of_the_rate_per_second_with_1_mol_per_L_of_etchant_with_its_parts_together": {"ωB97M-V": 1.1, "PBE0-D3(BJ)": 0.8, "r²SCAN-D4": 1.0, "LC-ωPBE-D3(BJ)": 1.2, "ωB97M-V in C-PCM": 1.2}}], "net_reaction": {"about": "That bond's reaction with the neutral reagent, between separate molecules in the continuum with no explicit water, each at 1 mol/L but for water, which is pure. Against eight measured equilibria, ωB97M-V's net reactions are 28 kJ/mol (109%) too favourable for the four in which HF replaces a borate's OH, and 6 (47%) off on average for the rest.", "smiles": "O=S(=O)(O)O + O[Si](O[SiH3])(O[SiH3])O[SiH3] >> O=S(=O)(O)O[Si](O)(O[SiH3])O[SiH3] + O[SiH3]", "free_energy_at_25_C_kJ_per_mol": {"ωB97M-V": 21.8, "PBE0-D3(BJ)": 23.7, "r²SCAN-D4": 23.6, "LC-ωPBE-D3(BJ)": 21.5, "CCSD(T)": 23.1, "ωB97M-V in C-PCM": 21.4}, "energy_without_thermal_terms_by_ωB97M-V_kJ_per_mol": 14.3}, "other_saddles_or_held_points": {"about": "These are the structures' own B3LYP-D4 energies, with no thermal terms, above the reactants' complex. None is on the paths above.", "list": [{"between": ["the reactants' complex", "an adduct"], "is_a_saddle": true, "energy_kJ_per_mol": 56.9, "changing_bonds_ang": ["O–H 1.11", "Si–O 2.17", "O–H 1.32"]}, {"between": ["intermediate 1", "an adduct"], "is_a_saddle": true, "energy_kJ_per_mol": 58.8, "changing_bonds_ang": ["O–H 1.27", "O–H 1.16"]}, {"between": ["the reactants' complex", "an adduct"], "is_a_saddle": true, "energy_kJ_per_mol": 59.8, "changing_bonds_ang": ["Si–O 2.13", "O–H 1.36", "O–H 1.09", "O–H 1.03", "O–H 1.54"]}, {"between": ["an adduct", "an adduct"], "is_a_saddle": true, "energy_kJ_per_mol": 60.7, "changing_bonds_ang": ["O–H 1.22", "O–H 1.20"]}, {"between": ["the products' complex", "an adduct"], "is_a_saddle": true, "energy_kJ_per_mol": 67.4, "changing_bonds_ang": ["Si–O 2.35"]}, {"between": ["intermediate 1", "an adduct"], "is_a_saddle": true, "energy_kJ_per_mol": 82.3, "changing_bonds_ang": ["O–H 1.04", "O–H 2.78", "O–H 1.50"]}]}, "starts_in_the_search": 9772, "series": ["Si–OSiH₃, with OH or OSiH₃ on the centre, in which what changes is the number of OSiH₃ groups on the centre", "Si(OSiH₃)₂R–OSiH₃, in which what changes is the group R on the centre", "Si(OH)–OSiH₃, with OSiH₃ or NHSiH₃ on the centre, in which what changes is the number of NHSiH₃ groups on the centre", "M(OSiH₃)₂(OH)–OSiH₃, in which what changes is the element M", "Si(OSiH₃)₂(OH)–OSiH₃ with each etchant"], "structures_ang": {"the separate cluster": ["O -2.136 1.673 -0.412", "Si -0.853 0.694 -0.181", "O -0.679 -0.334 -1.424", "Si -0.400 -1.881 -1.924", "O -1.164 -0.119 1.180", "Si -0.639 -0.753 2.608", "O 0.509 1.562 -0.025", "Si 2.131 1.660 -0.311", "H -2.162 2.243 -1.194", "H -0.120 -2.741 -0.749", "H 0.766 -1.879 -2.837", "H -1.598 -2.378 -2.639", "H -0.802 -2.225 2.562", "H 0.788 -0.408 2.813", "H -1.459 -0.191 3.706", "H 2.403 2.894 -1.083", "H 2.575 0.473 -1.080", "H 2.839 1.712 0.989"], "the reactants' complex": ["O 0.177 -1.389 -0.762", "Si -0.186 -1.114 0.802", "O 0.505 0.279 1.314", "Si 1.938 0.843 1.949", "O -1.783 -0.971 0.935", "Si -3.316 -0.657 0.420", "O 0.348 -2.328 1.728", "Si 0.200 -3.256 3.084", "O 1.697 0.660 -3.640", "S 2.596 0.755 -2.322", "O 1.976 1.788 -1.478", "O 2.545 -0.567 -1.690", "O 3.905 1.118 -2.816", "O -1.443 2.277 0.820", "O -0.822 0.107 -2.819", "O -0.581 2.367 -1.554", "H 1.089 -1.159 -1.083", "H 1.981 0.513 3.393", "H 3.083 0.212 1.260", "H 1.947 2.309 1.763", "H -4.020 -1.946 0.225", "H -4.007 0.138 1.459", "H -3.280 0.091 -0.857", "H 0.798 -4.579 2.800", "H 0.921 -2.605 4.203", "H -1.233 -3.407 3.431", "H 0.750 0.416 -3.421", "H 0.417 2.229 -1.487", "H -1.315 3.115 1.293", "H -0.807 1.647 1.219", "H -0.697 -0.581 -2.124", "H -1.519 -0.205 -3.418", "H -0.901 1.542 -2.041", "H -0.964 2.358 -0.585"], "saddle 1": ["O -0.072 1.186 1.180", "Si -0.660 -0.085 0.303", "O 0.251 -0.623 -0.935", "Si 0.813 -1.908 -1.788", "O -2.029 -0.865 0.743", "Si -2.546 -2.061 1.760", "O -1.603 1.020 -0.748", "Si -3.282 1.119 -0.823", "O 2.667 -1.498 1.043", "S 1.608 -1.335 2.171", "O 1.743 -2.485 3.025", "O 0.263 -1.358 1.498", "O 1.810 -0.032 2.794", "O 3.457 0.539 -0.196", "O -0.251 2.408 -2.193", "O 1.676 2.620 -0.386", "H 0.539 0.964 1.914", "H 0.726 -3.154 -0.992", "H -0.005 -2.059 -3.016", "H 2.219 -1.644 -2.169", "H -4.018 -2.118 1.606", "H -1.961 -3.366 1.378", "H -2.211 -1.741 3.166", "H -3.540 2.250 -1.743", "H -3.858 -0.121 -1.381", "H -3.838 1.414 0.513", "H 3.632 0.247 -1.105", "H 0.041 1.904 -2.972", "H 2.941 -0.607 0.550", "H 2.836 1.306 -0.281", "H -0.957 1.693 -1.484", "H 0.568 2.600 -1.647", "H 1.051 2.300 0.307", "H 1.991 3.489 -0.093"], "intermediate 1": ["O 1.437 -0.670 0.332", "Si 0.212 -0.204 -0.699", "O -1.134 0.415 -0.019", "Si -2.766 0.310 0.132", "O 0.505 -0.032 -2.303", "Si 0.401 -0.959 -3.670", "O 0.970 1.581 -0.567", "Si 1.690 2.435 -1.842", "O 0.707 -3.260 0.660", "S -0.632 -2.995 0.104", "O -1.548 -2.482 1.133", "O -0.432 -1.848 -0.944", "O -1.183 -4.112 -0.642", "O 0.507 2.694 1.785", "O -0.816 -1.070 3.333", "O 1.184 0.314 2.723", "H 1.443 -1.641 0.515", "H -3.123 0.101 1.552", "H -3.339 1.604 -0.317", "H -3.324 -0.773 -0.709", "H 0.912 -0.119 -4.776", "H 1.236 -2.175 -3.542", "H -1.006 -1.335 -3.939", "H 2.818 1.652 -2.377", "H 0.694 2.754 -2.883", "H 2.178 3.680 -1.207", "H 1.051 3.462 2.028", "H -1.058 -1.609 2.534", "H -0.416 2.979 1.895", "H 0.804 2.060 0.302", "H -0.620 -1.711 4.034", "H 0.341 -0.244 3.027", "H 0.896 1.257 2.540", "H 1.412 -0.059 1.807"], "saddle 2": ["O 1.456 -0.812 0.343", "Si 0.232 -0.472 -0.713", "O -0.999 0.356 -0.082", "Si -2.627 0.477 0.129", "O 0.601 -0.196 -2.263", "Si 0.515 -0.933 -3.743", "O 1.242 1.617 -0.543", "Si 1.543 2.539 -1.901", "O 0.631 -3.383 0.801", "S -0.690 -3.140 0.208", "O -1.620 -2.539 1.170", "O -0.443 -2.041 -0.911", "O -1.242 -4.275 -0.500", "O 0.456 2.687 1.844", "O -0.871 -1.084 3.359", "O 1.118 0.300 2.696", "H 1.474 -1.768 0.591", "H -2.944 0.341 1.567", "H -3.041 1.820 -0.341", "H -3.336 -0.558 -0.658", "H 1.086 0.016 -4.723", "H 1.303 -2.187 -3.729", "H -0.897 -1.225 -4.080", "H 2.618 1.893 -2.681", "H 0.328 2.699 -2.732", "H 1.989 3.877 -1.439", "H 0.938 3.446 2.210", "H -1.126 -1.637 2.578", "H -0.485 2.925 1.889", "H 0.966 2.083 0.285", "H -0.653 -1.712 4.066", "H 0.282 -0.257 3.012", "H 0.824 1.243 2.488", "H 1.371 -0.099 1.806"], "the products' complex": ["O -0.522 -1.408 -0.678", "Si 0.854 -0.562 -0.867", "O 2.095 -1.501 -0.478", "Si 3.585 -1.711 0.205", "O 0.987 0.026 -2.355", "Si 0.538 0.972 -3.631", "O -0.452 0.162 3.069", "Si 1.006 -0.548 3.482", "O -0.887 2.039 -0.709", "S 0.249 2.148 0.207", "O -0.151 2.367 1.595", "O 1.287 3.043 -0.254", "O 0.912 0.685 0.242", "O -3.189 0.785 0.027", "O -2.051 -1.024 1.422", "O -2.677 -1.003 -2.075", "H -1.299 -1.265 -1.313", "H 3.882 -0.576 1.108", "H 4.593 -1.778 -0.877", "H 3.568 -2.980 0.964", "H 1.212 0.434 -4.834", "H -0.931 0.911 -3.809", "H 0.969 2.366 -3.392", "H 0.839 -1.151 4.823", "H 2.068 0.483 3.494", "H 1.338 -1.612 2.505", "H -3.908 1.350 0.349", "H -0.383 1.023 2.576", "H -2.597 -0.276 0.970", "H -2.430 1.377 -0.197", "H -1.469 -0.586 2.137", "H -1.414 -1.313 0.695", "H -3.074 -0.332 -1.478", "H -2.548 -0.545 -2.921"]}, "run_times": ["search by a learned potential (OrbMol-v2) plus a model of solvation (34 atoms): 849 s on 32 vCPUs (AMD EPYC).", "convergence of saddles, with the descents to their ends, by B3LYP-D4 in C-PCM water, in PySCF, 8 runs (34 atoms): 573 to 2,673 s each on 16 vCPUs (AMD EPYC, Intel Xeon).", "relaxation of the lowest candidates by B3LYP-D4 in C-PCM water, in PySCF, 3 runs (34 atoms): 907 to 1,138 s each on 16 vCPUs (AMD EPYC, Intel Xeon).", "vibrations by B3LYP-D4 in C-PCM water, in PySCF, 10 runs (34 atoms): 672 to 968 s each on 32 vCPUs (AMD EPYC, Intel Xeon).", "def2-TZVPD single points in PySCF, in four functionals in SMD water, and in ωB97M-V also in C-PCM and a vacuum, 11 runs (34 atoms): 1,055 to 1,670 s each on 8 vCPUs (AMD EPYC, Intel Xeon).", "search by a learned potential (OrbMol-v2) plus a model of solvation, 3 runs (16 to 19 atoms): 200 to 403 s each on 16 vCPUs (AMD EPYC).", "relaxation of the lowest candidates by B3LYP-D4 in C-PCM water, in PySCF, 2 runs (18 to 19 atoms): 340 to 395 s each on 8 vCPUs (AMD EPYC).", "vibrations by B3LYP-D4 in C-PCM water, in PySCF, 3 runs (16 to 19 atoms): 191 to 692 s each on 16 vCPUs (AMD EPYC, Intel Xeon).", "relaxation of the lowest candidates by B3LYP-D4 in C-PCM water, in PySCF, 3 runs (6 to 16 atoms): 17 to 214 s each on 4 vCPUs (AMD EPYC).", "search by a learned potential (OrbMol-v2) plus a model of solvation, 2 runs (6 to 7 atoms): 18 to 141 s each on 4 vCPUs (AMD EPYC).", "vibrations by B3LYP-D4 in C-PCM water, in PySCF, 2 runs (6 to 7 atoms): 21 to 86 s each on 4 vCPUs (AMD EPYC).", "def2-TZVPD single points in PySCF, in four functionals in SMD water, and in ωB97M-V also in C-PCM and a vacuum, 5 runs (6 to 19 atoms): 39 to 724 s each on 4 vCPUs (AMD EPYC, Intel Xeon)."]}